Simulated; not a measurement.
{"formula": "Pd4InSn", "space_group": "C2/m", "property": "electric field gradients and quadrupole couplings", "method": {"name": "r²SCAN", "program": "our DFT code", "known_error": "In our tests on 74 crystals, 83 quadrupole couplings of various elements lay typically 10% from the measured ones, and within 25% four times in five, though small ones can be far off."}, "notes": ["The gradients are for atoms at rest. Vzz is the tensor's principal value of largest size. A coupling is the size of eQVzz/h, for the isotope's tabulated quadrupole moment Q (Stone, IAEA, INDC(NDS)-0833, 2021). A site's number counts its element's sites in the structure's order.", "Spin–orbit coupling is left out, which can move the gradients at and beside In and Sn. In our tests it moved some heavy elements' by next to nothing, and Bi's in Bi₂Se₃ by over half."], "caution": "Some of these results are doubtful; see the notes after them.", "structure": {"cell": {"a": 4.748, "b": 8.863, "c": 4.752, "beta": 94.5}, "sites": [["Pd", "4g", 0, 0.3388, 0], ["Pd", "4h", 0, 0.1613, 0.5], ["In", "2a", 0, 0, 0], ["Sn", "2d", 0, 0.5, 0.5]], "relaxed_in": "r²SCAN", "starting_structure": "a calculated one from the Alexandria database"}, "values": {"sites": {"Pd1": {"Vzz_1e21_V_per_m2": -3.17, "asymmetry": 0.46, "isotope": "105Pd", "quadrupole_coupling_size_MHz": 50.6, "highest_NQR_line_MHz": 14.6}, "Pd2": {"Vzz_1e21_V_per_m2": -2.93, "asymmetry": 0.44, "isotope": "105Pd", "quadrupole_coupling_size_MHz": 46.8, "highest_NQR_line_MHz": 13.5}, "In": {"Vzz_1e21_V_per_m2": -3.52, "asymmetry": 0.88, "Vzz_axis": "along b (towards a neighbouring Pd)", "isotope": "115In", "quadrupole_coupling_size_MHz": 65.7, "highest_NQR_line_MHz": 10.2}, "Sn": {"Vzz_1e21_V_per_m2": 3.34, "asymmetry": 0.95}}}, "ground_state": {"method": "r²SCAN", "program": "our DFT code", "energy_above_hull_meV_per_atom": 77, "magnetic_order": "none"}, "notes_on_the_results": {"notes": ["By Löwdin's projections, In's p orbital along the axis of Vzz holds 0.78 electrons, and the two across it 0.69 each on average. These counts move charge from anions to cations, so they compare only between sites with like neighbours, and to about 0.03 electron. In our tests an imbalance of under 0.2 electron followed the gradient poorly.", "The gradient at Pd1 and Pd2 is what is left of large parts that cancel. In our repeats of gradients over 0.3 × 10²¹ V/m² that passed our other checks, our DFT code's and VASP's sizes differed by over a quarter at 3 of 36 sites of Pd and 12 of 55 of Pt.", "At Pd1, Pd2 and Sn, a coarser mesh of k-points may change the gradient by up to a quarter, or by 0.04 × 10²¹ V/m² where it is small.", "Where the asymmetry is near 1, Vzz's sign and axis say little."]}, "run_times": {"this_property": ["Our DFT code, r²SCAN single point with electric field gradients, 2 runs (6 atoms): 16 s (4,320 k-points) and 16 s (2,058 k-points) on 16 vCPUs (AMD EPYC).", "Our DFT code, r²SCAN single point (6 atoms, 10×10×10 k-mesh): 78 s on 4 vCPUs (Intel Xeon).", "Together these used 14 vCPU-minutes."]}}